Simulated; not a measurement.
{"material": "CuAu(101) on OsO₂(110) (rutile structure)", "family": "metal films on metallic oxides", "design": {"metal": "CuAu(101)", "substrate": "OsO2(110)"}, "interface": "CuAu(101) on OsO₂(110) (rutile structure)", "metal_structure": "L1₀", "model": "A clean film on a clean face, at 0 K. It is strained to a common cell with at least six of its atoms to a layer, and never to a smaller one or a multiple of that, even where the two lattices match, so it usually meets the face at many different sites. The work of adhesion is the work to part them, or twice the metal's surface energy if that is less. The contact angle follows from it by the Young–Dupré equation.", "method": "r²SCAN+rVV10 with PAW at 450 eV, in the DFT code. The learned potential PET-MAD searched for the face's reconstruction and the film's placing, and DFT relaxed the lowest that it found, with the ceramic's lower half held and the film's outer layers rigid. There is no dipole correction. Each material's crystal and surface energy, and an insulator's band edges, were calculated once beforehand, and aren't among this design's timed runs.", "check_against_measurements": {"summary": "No measurement of wetting was found for these crystals, so the values are unchecked. On insulating oxides and halides, the same method's changes were 0.73 J/m² off, against 0.84 for predicting none.", "properties": {}}, "warnings": ["The film is perfectly ordered, and none of its elements is let gather at a face. Its contact angle is only formal."], "caution": "Some of these results are doubtful; see the notes after them.", "work_of_adhesion_J_per_m2": 1.61, "work_to_part_J_per_m2": 1.61, "work_to_part_before_sides_relax_J_per_m2": 2.16, "work_to_part_by_PET_MAD_J_per_m2": 0.9, "given_back_as_sides_relax_J_per_m2": {"film": 0.19, "ceramic": 0.36}, "contact_angle_degrees": 82, "metal_surface_energy_J_per_m2": 1.41, "ceramic_surface_energy_mean_of_both_faces_J_per_m2": 2.04, "first_layer_above_highest_ceramic_atom_angstrom": 1.63, "first_layer_to_nearest_ceramic_atom": {"Au–O": {"least_angstrom": 2.29, "mean_angstrom": 2.64, "film_atoms": 6, "film_atoms_near_the_least": 3, "near_means_within_angstrom": 0.35}, "Au–Os": {"least_angstrom": 2.85, "mean_angstrom": 3.12, "film_atoms": 6, "film_atoms_near_the_least": 4, "near_means_within_angstrom": 0.35}, "Cu–O": {"least_angstrom": 1.95, "mean_angstrom": 2.21, "film_atoms": 6, "film_atoms_near_the_least": 4, "near_means_within_angstrom": 0.35}, "Cu–Os": {"least_angstrom": 2.79, "mean_angstrom": 2.93, "film_atoms": 6, "film_atoms_near_the_least": 6, "near_means_within_angstrom": 0.35}}, "in_the_top_angstrom_of_a_cell_of_the_bare_face": "1 O", "area_angstrom2": 80.4, "film_principal_strains": [0.051, -0.0126], "angle_as_laid_between_film_shortest_in_plane_bond_and_face_shortest_repeat_degrees": 11.2, "k_mesh": [3, 3, 1], "crystals": ["OsO₂ is indexed in P42/mnm, with a = 4.453 Å, c = 3.190 Å, as DFT relaxed it. It started from the Crystallography Open Database's entry 9007542, which PET-MAD relaxed first.", "CuAu is indexed in P4/mmm, with a = 2.845 Å, c = 3.533 Å, as DFT relaxed it. It started from the Crystallography Open Database's entry 9004223, which PET-MAD relaxed first."], "structure_relaxed_by_PET_MAD": {"cell_angstrom": [[-6.298, 6.381, 0.0], [-6.298, -6.381, 0.0], [0.0, 0.0, 27.905]], "elements": ["O", "O", "O", "O", "Os", "Os", "Os", "Os", "Os", "Os", "Os", "Os", "O", "O", "O", "O", "O", "O", "O", "O", "O", "O", "O", "O", "O", "O", "O", "O", "Os", "Os", "Os", "Os", "Os", "Os", "Os", "Os", "O", "O", "O", "O", "O", "O", "O", "O", "O", "O", "O", "O", "O", "O", "O", "O", "Os", "Os", "Os", "Os", "Os", "Os", "Os", "Os", "O", "O", "O", "O", "O", "O", "O", "O", "O", "O", "O", "O", "Cu", "Cu", "Cu", "Cu", "Cu", "Cu", "Au", "Au", "Au", "Au", "Au", "Au", "Cu", "Cu", "Cu", "Cu", "Cu", "Cu", "Au", "Au", "Au", "Au", "Au", "Au", "Cu", "Cu", "Cu", "Cu", "Cu", "Cu", "Au", "Au", "Au", "Au", "Au", "Au", "Cu", "Cu", "Cu", "Cu", "Cu", "Cu", "Au", "Au", "Au", "Au", "Au", "Au"], "positions_angstrom": [[-3.152, 3.192, 5.5], [-3.152, 0.001, 5.5], [-9.45, 0.001, 5.5], [-3.152, -3.189, 5.5], [-6.301, -3.189, 6.724], [-0.003, 0.001, 6.724], [-6.301, 0.001, 6.724], [-6.301, 3.192, 6.724], [-9.45, -1.594, 6.574], [-3.152, 1.596, 6.574], [-9.45, 1.596, 6.574], [-3.152, -1.594, 6.574], [-5.106, 4.787, 6.613], [-5.106, 1.596, 6.613], [-5.106, -4.784, 6.613], [-5.106, -1.594, 6.613], [-7.496, -1.594, 6.614], [-7.496, -4.784, 6.614], [-7.496, 1.596, 6.614], [-7.496, 4.786, 6.614], [-3.151, 3.191, 7.866], [-3.151, 0.001, 7.866], [-9.449, 0.001, 7.866], [-3.151, -3.189, 7.866], [-6.298, -3.19, 8.607], [-0.0, 0.0, 8.607], [-6.298, 0.0, 8.607], [-6.298, 3.19, 8.607], [-3.149, 3.19, 9.802], [-3.149, 0.0, 9.802], [-9.447, 0.0, 9.802], [-3.149, -3.19, 9.802], [-6.298, -1.595, 9.802], [-6.298, -4.786, 9.802], [-6.298, 1.595, 9.802], [-6.298, 4.785, 9.802], [-8.239, -1.595, 9.802], [-1.941, 1.595, 9.802], [-8.239, 1.595, 9.802], [-1.941, -1.595, 9.802], [-10.654, -1.595, 9.802], [-4.356, 1.595, 9.802], [-10.654, 1.595, 9.802], [-4.356, -1.595, 9.802], [-6.299, -3.196, 11.052], [0.013, 0.013, 11.052], [-6.293, 0.008, 11.051], [-6.308, 3.18, 11.049], [-3.122, 3.172, 11.714], [-3.169, 0.02, 11.714], [-9.44, 0.026, 11.741], [-3.15, -3.214, 11.74], [-6.296, -3.203, 13.031], [-0.001, -0.032, 13.032], [-6.302, 0.016, 13.03], [-6.3, 3.221, 13.032], [-9.422, -1.606, 12.891], [-3.15, 1.595, 12.921], [-9.449, 1.596, 12.998], [-3.176, -1.581, 12.891], [-5.061, 4.771, 12.912], [-5.102, 1.625, 13.003], [-5.102, -4.798, 13.051], [-5.11, -1.586, 12.952], [-7.487, -1.6, 12.958], [-7.494, -4.814, 13.006], [-7.497, 1.61, 13.052], [-7.537, 4.799, 12.92], [-2.978, 3.186, 14.106], [-3.314, 0.004, 14.103], [-9.476, -0.104, 14.109], [-3.145, -3.085, 14.111], [-10.897, 6.404, 15.648], [-14.208, 3.145, 15.592], [-8.956, 4.108, 15.87], [-11.99, 0.936, 15.682], [-6.769, 2.179, 15.64], [-9.986, -0.918, 15.866], [-11.724, 3.575, 15.706], [-14.488, 0.439, 15.996], [-9.343, 1.584, 16.163], [-12.598, -1.632, 15.564], [-13.396, 5.957, 15.72], [-16.873, 2.767, 16.014], [-12.442, 4.869, 17.973], [-15.601, 1.68, 18.027], [-10.436, 2.858, 18.045], [-13.438, -0.525, 18.054], [-8.169, 0.5, 18.08], [-11.454, -2.475, 18.059], [-9.824, 5.427, 17.962], [-13.009, 2.22, 17.935], [-7.702, 3.248, 17.999], [-10.878, 0.15, 18.058], [-11.897, 7.534, 17.948], [-15.054, 4.326, 17.916], [-10.628, 6.71, 20.189], [-13.777, 3.52, 20.189], [-8.529, 4.583, 20.189], [-11.678, 1.393, 20.189], [-6.43, 2.456, 20.189], [-9.579, -0.734, 20.189], [-11.153, 4.052, 20.189], [-14.302, 0.861, 20.189], [-9.054, 1.925, 20.189], [-12.203, -1.266, 20.189], [-13.252, 6.178, 20.189], [-16.401, 2.988, 20.189], [-11.867, 5.455, 22.405], [-15.016, 2.265, 22.405], [-9.768, 3.328, 22.405], [-12.917, 0.138, 22.405], [-7.669, 1.201, 22.405], [-10.818, -1.989, 22.405], [-9.243, 5.987, 22.405], [-12.392, 2.796, 22.405], [-7.144, 3.86, 22.405], [-10.293, 0.67, 22.405], [-11.342, 8.114, 22.405], [-14.491, 4.923, 22.405]]}, "structure_relaxed_by_DFT": {"cell_angstrom": [[-6.298, 6.381, 0.0], [-6.298, -6.381, 0.0], [0.0, 0.0, 27.905]], "elements": ["O", "O", "O", "O", "Os", "Os", "Os", "Os", "Os", "Os", "Os", "Os", "O", "O", "O", "O", "O", "O", "O", "O", "O", "O", "O", "O", "O", "O", "O", "O", "Os", "Os", "Os", "Os", "Os", "Os", "Os", "Os", "O", "O", "O", "O", "O", "O", "O", "O", "O", "O", "O", "O", "O", "O", "O", "O", "Os", "Os", "Os", "Os", "Os", "Os", "Os", "Os", "O", "O", "O", "O", "O", "O", "O", "O", "O", "O", "O", "O", "Cu", "Cu", "Cu", "Cu", "Cu", "Cu", "Au", "Au", "Au", "Au", "Au", "Au", "Cu", "Cu", "Cu", "Cu", "Cu", "Cu", "Au", "Au", "Au", "Au", "Au", "Au", "Cu", "Cu", "Cu", "Cu", "Cu", "Cu", "Au", "Au", "Au", "Au", "Au", "Au", "Cu", "Cu", "Cu", "Cu", "Cu", "Cu", "Au", "Au", "Au", "Au", "Au", "Au"], "positions_angstrom": [[-3.152, 3.192, 5.5], [-3.152, 0.001, 5.5], [-9.45, 0.001, 5.5], [-3.152, -3.189, 5.5], [-6.301, -3.189, 6.724], [-0.003, 0.001, 6.724], [-6.301, 0.001, 6.724], [-6.301, 3.192, 6.724], [-9.45, -1.594, 6.574], [-3.152, 1.596, 6.574], [-9.45, 1.596, 6.574], [-3.152, -1.594, 6.574], [-5.106, 4.787, 6.613], [-5.106, 1.596, 6.613], [-5.106, -4.784, 6.613], [-5.106, -1.594, 6.613], [-7.496, -1.594, 6.614], [-7.496, -4.784, 6.614], [-7.496, 1.596, 6.614], [-7.496, 4.786, 6.614], [-3.151, 3.191, 7.866], [-3.151, 0.001, 7.866], [-9.449, 0.001, 7.866], [-3.151, -3.189, 7.866], [-6.298, -3.19, 8.607], [-0.0, 0.0, 8.607], [-6.298, 0.0, 8.607], [-6.298, 3.19, 8.607], [-3.149, 3.19, 9.802], [-3.149, 0.0, 9.802], [-9.447, 0.0, 9.802], [-3.149, -3.19, 9.802], [-6.298, -1.595, 9.802], [-6.298, -4.786, 9.802], [-6.298, 1.595, 9.802], [-6.298, 4.785, 9.802], [-8.239, -1.595, 9.802], [-1.941, 1.595, 9.802], [-8.239, 1.595, 9.802], [-1.941, -1.595, 9.802], [-10.654, -1.595, 9.802], [-4.356, 1.595, 9.802], [-10.654, 1.595, 9.802], [-4.356, -1.595, 9.802], [-6.3, -3.196, 11.023], [0.006, 0.009, 11.032], [-6.294, 0.007, 11.026], [-6.301, 3.18, 11.027], [-3.114, 3.174, 11.698], [-3.175, 0.018, 11.698], [-9.43, 0.023, 11.719], [-3.158, -3.212, 11.718], [-6.29, -3.202, 13.013], [0.003, -0.052, 13.04], [-6.293, 0.014, 13.018], [-6.29, 3.243, 13.029], [-9.405, -1.603, 12.874], [-3.142, 1.595, 12.897], [-9.441, 1.596, 12.949], [-3.178, -1.584, 12.873], [-5.026, 4.776, 12.892], [-5.094, 1.632, 12.998], [-5.091, -4.809, 13.042], [-5.097, -1.588, 12.946], [-7.486, -1.599, 12.947], [-7.488, -4.82, 12.997], [-7.493, 1.621, 13.038], [-7.558, 4.794, 12.896], [-2.986, 3.182, 14.085], [-3.288, 0.007, 14.084], [-9.446, -0.075, 14.073], [-3.147, -3.111, 14.077], [-10.962, 6.445, 15.52], [-14.169, 3.107, 15.5], [-8.901, 4.08, 15.762], [-11.996, 0.958, 15.572], [-6.796, 2.165, 15.558], [-9.989, -0.91, 15.758], [-11.689, 3.612, 15.681], [-14.498, 0.4, 15.908], [-9.374, 1.582, 16.099], [-12.585, -1.626, 15.587], [-13.444, 5.918, 15.7], [-16.891, 2.775, 15.924], [-12.505, 4.812, 17.928], [-15.651, 1.629, 17.924], [-10.492, 2.813, 17.966], [-13.505, -0.565, 17.983], [-8.227, 0.446, 17.995], [-11.501, -2.543, 17.984], [-9.884, 5.39, 17.81], [-13.057, 2.171, 17.808], [-7.745, 3.22, 17.9], [-10.924, 0.104, 17.934], [-11.938, 7.495, 17.826], [-15.105, 4.28, 17.785], [-10.608, 6.732, 20.059], [-13.757, 3.542, 20.059], [-8.509, 4.605, 20.059], [-11.658, 1.415, 20.059], [-6.41, 2.478, 20.059], [-9.559, -0.712, 20.059], [-11.133, 4.073, 20.059], [-14.282, 0.883, 20.059], [-9.034, 1.946, 20.059], [-12.183, -1.244, 20.059], [-13.232, 6.2, 20.059], [-16.381, 3.01, 20.059], [-11.847, 5.477, 22.275], [-14.996, 2.286, 22.275], [-9.748, 3.35, 22.275], [-12.897, 0.16, 22.275], [-7.649, 1.223, 22.275], [-10.798, -1.967, 22.275], [-9.223, 6.008, 22.275], [-12.372, 2.818, 22.275], [-7.124, 3.882, 22.275], [-10.273, 0.691, 22.275], [-11.322, 8.135, 22.275], [-14.471, 4.945, 22.275]]}, "notes_on_the_results": {"known_limit": "There is no Hubbard U, and no spin unless the metal is a magnet, so the oxide's metal ions at the cut face may be poorly described. "}, "run_times": ["search of a film's placings with PET-MAD (120 atoms): 87 s on 16 vCPUs (AMD EPYC).", "r²SCAN+rVV10 relaxation of a slab, 5 runs (48 to 120 atoms): 56 to 385 s each on 16 vCPUs (AMD EPYC)."]}